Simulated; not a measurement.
{"formula": "Co2Mn3S8", "space_group": "C2/m", "property": "orbital make-up of the electronic states", "method": {"name": "r²SCAN, with Löwdin's projections of the states", "program": "our DFT code", "known_error": "In our tests on 61 crystals, our DFT code and VASP agreed within 0.05 eV on a centre and 1 point on a share nine times in ten, but another choice of orbitals often changes a share by 10 to 60% of itself, and typically moves a centre by 0.1 eV, or by 0.3 for an early metal's d and 0.7 for a metal's p."}, "notes": ["Our DFT code projects the states on free atoms' orbitals, made orthogonal by Löwdin's method, and our own script averages over energy, so counts and shares are approximate.", "A shell's centre is the mean energy of the middle 80% of its filled states, over all its element's atoms, and its marks are the means around their 10% and 90% points. Its count includes its share of the bonds, so a formally empty shell has one too.", "Energies are from the valence-band top, and states are counted down to −12 eV, or −17 for S 3p. A shell may have gaps between its marks, so its centre is a mean and needn't be a level. Weight in a distant band can pull a mark far out, and the centre too.", "The shares of the highest filled and the lowest empty state are means over any states that are degenerate with them. Those within 0.3 eV can differ, since a flatter band nearby can outweigh that state.", "The rest of the states lies in shells that aren't named, such as most elements' outer s, or in no orbital, as between the atoms. Most metals' empty p shells aren't projected on, so their neighbours' counts and shares take in part of that weight.", "The remaining notes are on the crystal's structure and ground state.", "r²SCAN can choose the wrong magnetic order, or give one to a crystal that really has none."], "caution": "The crystal's structure or ground state is in some doubt; see the notes after the results.", "values": {"filled_shells": {"Co 3d": {"electrons_per_atom": 7.6, "centre_eV": -1.68, "lower_mark_eV": -4.1, "upper_mark_eV": -0.5}, "Mn 3d": {"electrons_per_atom": 5.3, "centre_eV": -3.32, "lower_mark_eV": -5.0, "upper_mark_eV": -1.6}, "S 3p": {"electrons_per_atom": 4.6, "centre_eV": -3.33, "lower_mark_eV": -5.6, "upper_mark_eV": -0.8}}, "shares_within_0.3_eV_of_the_valence_band_top_percent": {"S 3p": 63, "Co 3d": 28, "Mn 3d": 6, "the rest": 2}, "shares_within_0.3_eV_of_the_conduction_band_bottom_percent": {"Co 3d": 37, "S 3p": 26, "Mn 3d": 26, "the rest": 11}, "shares_of_the_highest_filled_state_percent": {"S 3p": 77, "Co 3d": 12, "Mn 3d": 9, "the rest": 2}, "shares_of_the_lowest_empty_state_percent": {"Co 3d": 48, "S 3p": 22, "Mn 3d": 17, "the rest": 13}}, "structure": {"cell": {"a": 11.63, "b": 6.73, "c": 6.217, "beta": 109.22}, "sites": [["Co", "4i", 0.2515, 0, 0.5117], ["Mn", "2a", 0, 0, 0], ["Mn", "4h", 0, 0.252, 0.5], ["S", "4i", 0.122, 0, 0.7261], ["S", "4i", 0.3738, 0, 0.2899], ["S", "8j", 0.1334, 0.241, 0.2902]], "relaxed_in": "r²SCAN", "starting_structure": "a calculated one from the Alexandria database"}, "ground_state": {"method": "r²SCAN", "program": "our DFT code", "energy_above_hull_meV_per_atom": 56, "magnetic_order": "antiferromagnetic"}, "notes_on_the_results": {"notes": ["The remaining notes are on the crystal's structure and ground state.", "Without a U, the gap in r²SCAN of a compound with moments on an open d shell can be several times too narrow."]}, "run_times": {"this_property": ["Our DFT code, r²SCAN single point with density of states (26 atoms, 75 k-points, 405-point k-mesh for the density of states, spin-polarised): 1.9 min on 16 vCPUs (AMD EPYC)."]}}